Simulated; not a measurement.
{"formula": "Sn5Te6", "space_group": "C2/m", "property": "surface energy and work function", "of": {"face": "(1 0 -1)", "termination": "Sn5Te6, with Sn5Te6 at 3.09 Å beneath it as cut"}, "method": {"name": "r²SCAN+rVV10 on a slab", "program": "dft", "known_error": "In our r²SCAN tests, work functions were 0.2 eV too low on average and up to 0.7 (37 faces of 16 crystals), and five elements' mean surface energies within 21% of measurement; compounds' are untested."}, "notes": ["The surface stress is rough: in our test on one face of a metal, it went from 0.8 to 1.9 N/m with the mesh and the thickness.", "The cut breaks 8.7 Sn–Te (3.09 to 3.10 Å) bonds per nm², for the two new faces together.", "The slab is bare and stoichiometric. A learned potential (PET-OMat) chose its cut and starting positions, from which r²SCAN+rVV10 relaxed it. A reconstruction may have been missed, and no other thickness was tried.", "The values leave out spin–orbit coupling."], "caution": "Some of these results are doubtful; see the notes after them.", "structure": {"cell": {"a": 7.529, "b": 13.087, "c": 7.614, "beta": 109.47}, "sites": [["Sn", "2a", 0, 0, 0], ["Sn", "4g", 0, 0.3253, 0], ["Sn", "4h", 0, 0.1609, 0.5], ["Te", "4i", 0.2528, 0, 0.7511], ["Te", "8j", 0.2454, 0.3352, 0.7455]], "relaxed_in": "r²SCAN+rVV10", "starting_structure": "a calculated one from the Alexandria database", "slab": {"atoms": 44, "thickness_A": 12.4, "surface_cell": {"a": 8.74, "b": 13.09, "gamma": 90.0}}}, "values": {"surface_energy_J_per_m2": 0.31, "work_function_eV": 4.72, "tensile_surface_stress_averaged_over_directions_N_per_m": 0.5, "outer_atoms_move_out_from_slab_middle_A": {"Te": {"least": 0.09, "greatest": 0.47}, "Sn": -0.17}}, "ground_state": {"method": "r²SCAN+rVV10", "program": "dft", "energy_above_hull_meV_per_atom": 14, "magnetic_order": "none"}, "notes_on_the_results": {"notes": ["The atoms of so soft a crystal can stay where the learned potential left them, with forces under the limit, so the outer atoms' moves are unsure."]}, "run_times": {"this_property": ["The learned potential PET-OMat, first guess at the structure, which DFT may not use (11 atoms): 11 s on 4 vCPUs (AMD EPYC).", "The learned potential PET-OMat, screening and relaxations of candidate slabs, 3 runs (at most 112 atoms): from 43 s (1 face) to 5.4 min (17 faces) on 16 vCPUs (AMD EPYC), summing to 6.9 min.", "r²SCAN+rVV10 relaxation in a fixed cell, 4 runs (cell with vacuum): from 26 s (22 atoms, 25 k-points, 6 steps) to 2.9 min (44 atoms, 12 k-points, 5 steps) on 16 vCPUs, summing to 5.2 min.", "r²SCAN+rVV10 single point, 8 runs: from 17 s (11 atoms, 640 k-points) to 3.2 min (44 atoms, 30 k-points, cell with vacuum) on 16 vCPUs, summing to 9.7 min.", "Together these used 5.8 vCPU-hours.", "These runs were for 4 cuts of its faces together."]}}